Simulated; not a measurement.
{"formula": "PuIr2Si2", "space_group": "P4/nmm", "property": "surface energy and work function", "of": {"face": "(1 0 1)", "termination": "half a plane of Pu, with IrSi at 0.98 Å beneath it as cut"}, "method": {"name": "r²SCAN on a slab", "program": "dft", "known_error": "In our r²SCAN tests on four faces of Fe and Ni, work functions were 0.25 to 1.0 eV too low, and Fe's mean surface energy matched measurement; other magnets' are untested."}, "notes": ["The slab was started in the crystal's magnetic order, and no other was tried at the face.", "Its f electrons can settle in other orbitals than the crystal's, which isn't checked directly. In our tests that moved a metal's surface energy by about 0.1 J/m², and made an oxide's far too high.", "The surface stress is rough: in our test on one face of a metal, it went from 0.8 to 1.9 N/m with the mesh and the thickness.", "The moments are sizes, for each element's outermost atoms, however deep those lie. Each is within a sphere whose radius is about 0.4 of its atom's shortest bond, so a change in that bond at the face changes the value by that alone.", "The cut leaves half of one plane on each side, and a face that ends in a whole plane can have very different values.", "The cut breaks 22.7 Pu–Si (3.15 to 3.18 Å), 13.6 Pu–Ir (3.11 to 3.25 Å), 9.1 Ir–Si (2.42 to 2.43 Å) and 4.5 Ir–Ir (2.92 to 2.93 Å) bonds per nm², for the two new faces together.", "The slab is bare and stoichiometric. A learned potential (PET-OMat) chose its cut and starting positions, from which r²SCAN relaxed it. A reconstruction may have been missed, and no other thickness was tried.", "The values leave out spin–orbit coupling.", "The remaining notes are on the crystal's structure and ground state.", "A real form can lie above another if it is made at high pressure or temperature. DFT can also misrank two forms, as r²SCAN puts rutile above anatase, and hcp Co above bcc.", "A partly filled 5f shell has several states in r²SCAN, and a calculation can end in one that is up to 0.1 eV per atom above the lowest, with another gap and another ranking of the magnetic orders. In our tests, r²SCAN's volumes for metals with moments on plutonium ran from 6% too small to 10% too large.", "The ground state's moments on plutonium are the spins alone, without the orbital moments that spin–orbit coupling brings. The real moments on plutonium, and their order, may be quite different, and in many such metals they vanish.", "DFT can miss strong correlation in the 5f bands of plutonium, so the real states at the Fermi level may be quite different.", "r²SCAN can give a metal moments that are too large, or that the real one lacks, and can choose the wrong order."], "caution": "The crystal's structure or ground state is in some doubt; see the notes after the results.", "values": {"surface_energy_J_per_m2": 1.75, "work_function_eV": 3.6, "tensile_surface_stress_averaged_over_directions_N_per_m": 2.4, "outer_atoms_move_out_from_slab_middle_A": {"Pu": -0.28}, "moment_within_spheres_of_topmost_atoms_μB": {"Pu": 4.97}, "their_moment_within_spheres_in_the_crystal_μB": {"Pu": 4.75}}, "structure": {"origin_choice": 2, "cell": {"a": 4.139, "c": 9.815}, "sites": [["Pu", "2c", 0.25, 0.25, 0.2558], ["Ir", "2a", 0.75, 0.25, 0], ["Ir", "2c", 0.25, 0.25, 0.627], ["Si", "2b", 0.75, 0.25, 0.5], ["Si", "2c", 0.25, 0.25, 0.8701]], "relaxed_in": "r²SCAN", "starting_structure": "a calculated one from the Materials Project", "slab": {"atoms": 60, "thickness_A": 11.4, "surface_cell": {"a": 8.27, "b": 10.65, "gamma": 89.7}}}, "ground_state": {"method": "r²SCAN", "program": "dft", "energy_above_hull_meV_per_atom": 34, "magnetic_order": "antiferromagnetic"}, "notes_on_the_results": {"notes": ["The remaining notes are on the crystal's structure and ground state.", "The crystal lies 34 meV per atom above another structure of this formula, one built by analogy with a form of UIr₂Si₂, in space group I4/mmm.", "In its magnetic order, a distortion strains the crystal by up to 0.3% and shifts atoms by up to 0.02 Å, which is averaged out in the structure that is given."]}, "run_times": {"this_property": ["The learned potential PET-OMat, first guess at the structure, which DFT may not use (20 atoms): 8 s on 4 vCPUs (Intel Xeon).", "The learned potential PET-OMat, screening and relaxations of candidate slabs, 4 runs: from 25 s (at most 96 atoms, 1 face) to 3.3 min (at most 96 atoms, 9 faces) on 16 vCPUs, summing to 7.1 min.", "r²SCAN relaxation in a fixed cell (40 atoms, 45 k-points, spin-polarised, cell with vacuum, 6 steps): 52 min on 16 vCPUs (Intel Xeon).", "r²SCAN relaxation in a fixed cell, 2 runs (spin-polarised, cell with vacuum): 2.5 min (40 atoms, 36 k-points, 6 steps) and 2.9 min (60 atoms, 20 k-points, 5 steps) on one H100 GPU.", "r²SCAN relaxation in a fixed cell (40 atoms, 36 k-points, spin-polarised, cell with vacuum, 5 steps): 2.0 h on 32 vCPUs (Intel Xeon).", "r²SCAN single point, 4 runs (spin-polarised, cell with vacuum): from 26 min (40 atoms, 98 k-points) to 85 min (40 atoms, 84 k-points) on 32 vCPUs (Intel Xeon), summing to 4.4 h.", "r²SCAN single point (20 atoms, 686 k-points, spin-polarised): 7.3 min on 16 vCPUs (Intel Xeon).", "r²SCAN single point, 2 runs (20 atoms, spin-polarised): 42 s (672 k-points) and 69 s (714 k-points) on one H100 GPU.", "r²SCAN single point, with its SCF unconverged, 2 runs (40 atoms, 84 k-points, spin-polarised, cell with vacuum): 25 to 61 min each on 16 vCPUs (Intel Xeon).", "r²SCAN relaxation in a fixed cell, with its SCF unconverged, 3 runs (spin-polarised, cell with vacuum): from 33 min (40 atoms, 36 k-points) to 3.8 h (60 atoms, 20 k-points) on 16 vCPUs (Intel Xeon), summing to 6.2 h.", "r²SCAN relaxation in a fixed cell, out of memory (60 atoms, 20 k-points, spin-polarised, cell with vacuum): 7 s on 32 vCPUs (Intel Xeon).", "Together these used 343 vCPU-hours and 7.3 min of an H100.", "These runs were for 5 cuts of its faces together."]}}